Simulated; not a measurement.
{"formula": "TiIrTe4", "space_group": "P2/m", "property": "electric field gradients and quadrupole couplings", "method": {"name": "r²SCAN+rVV10", "program": "dft", "known_error": "These runs use's own PAW data, which differ from the ground state's."}, "notes": ["The gradients are for atoms at rest. Vzz is the tensor's principal value of largest size. A coupling is the size of eQVzz/h, for the isotope's tabulated quadrupole moment Q (Stone, IAEA, INDC(NDS)-0833, 2021). A site's number counts its element's sites in the structure's order.", "Spin–orbit coupling is left out, which can move the gradients at and beside Ir and Te. In our tests it moved some heavy elements' by next to nothing, and Bi's in Bi₂Se₃ by over half."], "caution": "Some of these results are doubtful; see the notes after them.", "values": {"sites": {"Ti": {"Vzz_1e21_V_per_m2": -4.09, "asymmetry": 0.2, "isotope": "49Ti", "quadrupole_coupling_size_MHz": 24.5, "highest_NQR_line_MHz": 5.22}, "Ir": {"Vzz_1e21_V_per_m2": 13.2, "asymmetry": 0.01, "Vzz_axis": "along a", "isotope": "191Ir", "quadrupole_coupling_size_MHz": 260, "highest_NQR_line_MHz": 130}, "Te1": {"Vzz_1e21_V_per_m2": -30.1, "asymmetry": 0.3}, "Te2": {"Vzz_1e21_V_per_m2": 31.9, "asymmetry": 0.54}}}, "structure": {"cell": {"a": 6.243, "b": 3.827, "c": 6.732, "beta": 92.06}, "sites": [["Ti", "1a", 0, 0, 0], ["Ir", "1e", 0.5, 0.5, 0], ["Te", "2m", 0.3424, 0, 0.7587], ["Te", "2n", 0.1748, 0.5, 0.2544]], "relaxed_in": "r²SCAN+rVV10", "starting_structure": "a calculated one from the Alexandria database"}, "ground_state": {"method": "r²SCAN+rVV10", "program": "dft", "energy_above_hull_meV_per_atom": 98, "magnetic_order": "none"}, "notes_on_the_results": {"notes": ["By Löwdin's projections in the DFT code, Ir's d orbitals hold 8.10 electrons, and dxy + dx²−y² − (dxz + dyz)/2 − dz² is +0.01, with z along the axis of Vzz. These counts move charge from anions to cations, so they compare only between sites with like neighbours, and to about 0.03 electron. A positive imbalance makes Vzz more positive, but uneven p orbitals, which aren't counted, often outweigh it.", "The gradient at Ir is less sure than the known error says.", "At Ti, Te1 and Te2, a coarser mesh of k-points may change the gradient by up to a quarter, or by 0.04 × 10²¹ V/m² where it is small."]}, "run_times": {"this_property": ["r²SCAN+rVV10 single point with electric field gradients (6 atoms, 2,340 k-points): 21 s on 16 vCPUs (Intel Xeon).", "r²SCAN+rVV10 single point with electric field gradients on a coarser k-mesh as a check (6 atoms, 1,176 k-points): 43 s on 4 vCPUs (Intel Xeon).", "r²SCAN+rVV10 single point (6 atoms, 540 k-points): 16 s on 16 vCPUs (AMD EPYC).", "Together these used 13 vCPU-minutes."]}}